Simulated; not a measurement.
{"formula": "TlInAl2Br8", "space_group": "R-3", "property": "band gap", "method": {"name": "HSE06, without phonons or spin–orbit coupling, but for the values that name the coupling", "program": "dft", "known_error": "In our tests on ten halides of Tl or Pb, HSE06 without spin–orbit coupling missed the measured gap by 0.3 eV on average, either way."}, "notes": ["HSE06's band edges were sought on its k-mesh, at points where the ground state's bands lie at or near their edges, and where its own levels pointed to a narrower gap. So a place that symmetry doesn't fix is usually taken from those bands, and is only rough.", "The change that spin–orbit coupling makes to the gap is from HSE06 made self-consistent with it.", "In our tests on five halides of Tl or Pb, HSE06's gap with the coupling was 0.4 to 1.0 eV narrower than the measured one.", "Coordinates of k are in the reciprocal axes of the conventional cell."], "values": {"band_gap_eV": 4.35, "gap_type": "indirect", "valence_top_at": "near k = (0.14, 0, 0)", "conduction_bottom_at": "zone-boundary point k = (0, 0, 1.5)", "least_direct_gap_eV": 4.45, "least_direct_gap_at": "near k = (0.01, 0.23, 0.24)", "band_gap_with_spin_orbit_eV": 4.0, "gap_type_with_spin_orbit": "direct, or nearly so", "least_direct_gap_with_spin_orbit_eV": 4.0}, "structure": {"cell": {"a": 6.988, "c": 28.116}, "sites": [["Tl", "3a", 0, 0, 0], ["In", "3b", 0, 0, 0.5], ["Al", "6c", 0, 0, 0.2594], ["Br", "6c", 0, 0, 0.3409], ["Br", "18f", -0.0066, 0.3953, 0.4351]], "relaxed_in": "r²SCAN+rVV10", "starting_structure": "a calculated one from the Alexandria database"}, "ground_state": {"method": "r²SCAN+rVV10", "program": "dft", "energy_above_hull_meV_per_atom": 15, "band_gap_eV": 3.84, "band_gap_with_spin_orbit_eV": 3.41, "magnetic_order": "none"}, "run_times": {"this_property": ["HSE06 single point with band energies, 2 runs (12 atoms, 16 k-points, bands at 5 k-points): 17 to 26 s each on 16 vCPUs (Intel Xeon).", "HSE06+SOC single point with band energies (12 atoms, 16 k-points, bands at 5 k-points): 3.0 min on 16 vCPUs (Intel Xeon).", "Together these used 60 vCPU-minutes."]}}